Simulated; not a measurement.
{"formula": "CuCoO3", "space_group": "R-3", "property": "band gap", "method": {"name": "HSE06, without phonons or spin–orbit coupling", "program": "dft", "known_error": "In our tests on nine magnetic oxides of copper, HSE06's gap was always wider than the measured one, by 1.4 eV on average."}, "notes": ["If this gap lies between the filled and the empty d levels of Co, HSE06 may overstate it, since in pyrite it sets such levels over 1 eV farther apart than GW does (Zhang and Jiang, 2021, Front. Chem. 9, 747972).", "Coordinates of k are in the reciprocal axes of the conventional cell.", "The remaining notes are on the crystal's structure and ground state.", "r²SCAN binds monovalent Cu in oxides too weakly against divalent Cu and the metal, by about 0.1 eV for each Cu atom in our test against measurement. So it makes Cu₂O unstable against CuO and Cu, though the real one is stable.", "r²SCAN+U can choose the wrong magnetic order, or give one to a crystal that really has none."], "caution": "The crystal's structure or ground state is in some doubt; see the notes after the results.", "values": {"band_gap_eV": 2.13, "gap_type": "indirect", "valence_top_at": "zone-boundary point k = (0.5, 0, 0.5)", "conduction_bottom_at": "zone-boundary point k = (0, 0.5, 1)", "least_direct_gap_eV": 2.31, "least_direct_gap_at": "zone-boundary point k = (0.5, 0, 0.5)", "sizes_of_the_largest_moments_within_atomic_spheres_μB": {"Cu": 1.05}}, "structure": {"cell": {"a": 4.849, "c": 13.229}, "sites": [["Cu", "6c", 0, 0, 0.1468], ["Co", "6c", 0, 0, 0.3441], ["O", "18f", 0.0096, 0.3091, 0.253]], "relaxed_in": "r²SCAN+U (U = 2.3 eV on Co)", "starting_structure": "a calculated one from the Alexandria database"}, "ground_state": {"method": "r²SCAN+U", "program": "dft", "energy_above_hull_meV_per_atom": 40, "band_gap_eV": 1.01, "magnetic_order": "antiferromagnetic"}, "notes_on_the_results": {"notes": ["The remaining notes are on the crystal's structure and ground state.", "The crystal's relaxation began in space group C2/m with 10 atoms in the primitive cell, and didn't keep that symmetry, though it ended within 0.03 Å of some that it had lacked.", "One compound that might be among its lowest competing phases, Cu₅Co₁₉O₃₂ (structure by analogy, space group R3m, with 56 atoms in its primitive cell), went uncalculated, so the energy above the hull may be too low."]}, "run_times": {"this_property": ["HSE06 single point with band energies (10 atoms, 100 k-points, bands at 11 k-points, spin-polarised): 60 s on 16 vCPUs (AMD EPYC)."]}}